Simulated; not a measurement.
{"formula": "AgHfTeO6", "space_group": "C2/c", "property": "band gap and magnetic moments under pressure", "method": {"name": "r²SCAN, from cells of slightly less and more volume with the shape and atoms relaxed, at 0 K", "program": "dft", "known_error": "In our tests of r²SCAN on nine mostly stiff crystals without moments, the gap's dE/d ln V was on average 1.0 eV from the measured one and its dE/dP 7 meV per GPa, though a soft crystal's error per GPa can be many times that, and those tests say nothing of a magnet's slopes."}, "notes": ["The slopes leave out spin–orbit coupling, which can change them.", "The remaining notes are on the crystal's structure and ground state.", "r²SCAN can choose the wrong magnetic order, or give one to a crystal that really has none."], "caution": "Some of these results are doubtful; see the notes after them.", "values": {"gap_slope_with_pressure_meV_per_GPa": 6.3, "gap_slope_with_log_volume_eV": -0.41, "least_direct_gap_slope_with_log_volume_eV": -0.85, "log_moment_slope_with_log_volume": -0.01, "hydrostatic_bulk_modulus_GPa": 65.4}, "structure": {"cell": {"a": 5.194, "b": 9.693, "c": 9.493, "beta": 91.56}, "sites": [["Ag", "4a", 0, 0, 0], ["Hf", "4e", 0, 0.3007, 0.25], ["Te", "4e", 0, 0.6265, 0.25], ["O", "8f", 0.1499, 0.4747, 0.3575], ["O", "8f", 0.1778, 0.239, 0.8601], ["O", "8f", 0.1976, 0.1435, 0.3668]], "relaxed_in": "r²SCAN", "starting_structure": "a calculated one from the Alexandria database"}, "ground_state": {"method": "r²SCAN", "program": "dft", "energy_above_hull_meV_per_atom": 80, "band_gap_eV": 0.63, "band_gap_with_spin_orbit_eV": 0.63, "magnetic_order": "antiferromagnetic"}, "notes_on_the_results": {"notes": ["With 2% less and more volume (steps of 0.02 in ln V), and the shape and atoms relaxed, in the same magnetic order, the pressure changes by +1.43 and −1.19 GPa, which is a bulk modulus of 65.4 GPa. Each 1% of volume changes a by −0.01%, b by 0.29% and c by 0.73%, and the angles too.", "The r²SCAN gap changes by +8 meV when squeezed and by −9 meV when stretched, so dE/d ln V is −0.41 eV and dE/dP is 6.3 meV per GPa.", "The least direct gap changes by +17 meV when squeezed and by −17 meV when stretched, so its dE/d ln V is −0.85 eV and its dE/dP is 13.0 meV per GPa.", "The integral of the spin density's size, which is 0.11 μB per atom, changes by 0.00% when squeezed and by −0.02% when stretched, so d ln m/d ln V is −0.01.", "A slope of under 1 eV in the volume is within the method's error, so even its sign is unsure.", "The remaining notes are on the crystal's structure and ground state.", "The crystal's relaxation began in space group P-31c with 18 atoms in the primitive cell, and didn't keep that symmetry.", "Against the structure on which the magnetic orders were first compared, the lowest one's relaxation strains the crystal by up to 4.1% and shifts atoms by up to 0.48 Å.", "Without a U, the gap in r²SCAN of a compound with moments on an open d shell can be several times too narrow."]}, "run_times": {"this_property": ["r²SCAN relaxation in a fixed cell, 7 runs (36 atoms, 84 k-points, spin-polarised): from 63 s (2 steps) to 3.9 min (5 steps) on 16 vCPUs, summing to 13 min.", "r²SCAN single point with band energies, 3 runs (36 atoms, 84 k-points, spin-polarised): from 68 s (bands at 73 k-points) to 77 s (bands at 77 k-points) on 16 vCPUs (AMD EPYC), summing to 3.6 min.", "Together these used 4.5 vCPU-hours."]}}